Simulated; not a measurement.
{"formula": "Ca3TeSe2", "space_group": "P-3m1", "property": "infrared spectrum", "method": {"name": "r²SCAN+rVV10, from the harmonic vibrations at Γ and the Born charges, with the response to a field in r²SCAN", "program": "dft", "known_error": "In our tests of r²SCAN on 200 measured infrared and Raman lines of 41 crystals, half of the frequencies were within 1.6% and nine in ten within 7%, soft ones worst, but no intensity was compared with a measurement."}, "notes": ["By symmetry, the optical modes are 2A1g + 2Eg, seen in Raman spectra alone; and 3A2u + 3Eu, seen in infrared spectra alone.", "Only a few kinds of bond are examined in naming a mode's motion, so it may also stretch others.", "The lines are at their harmonic, transverse frequencies. Stability away from Γ wasn't calculated. Intensities are areas, averaged over directions and for a mole of the formula as it's written. A relative one has the largest as 100, and is null where symmetry forbids the line. Brackets give the direction of the field that is absorbed. Only the main shares of the kinetic energy are given.", "The values leave out spin–orbit coupling.", "The remaining notes are on the crystal's structure and ground state.", "The gap in r²SCAN+rVV10 is typically 20 to 30% too narrow, by our tests.", "With spin–orbit coupling a gap in r²SCAN+rVV10 is usually too narrow, so it needn't be nearer the real one than the gap without."], "values": {"infrared_active_lines": 6, "strongest_line_cm-1": 176, "its_intensity_km_per_mol": 1153, "total_intensity_km_per_mol": 1742, "highest_polar_longitudinal_frequency_cm-1": 254, "lines": [{"frequency_cm-1": 85, "symmetry": "Eu (⊥ c)", "relative_intensity": 0, "raman_active": false, "kinetic_energy": "Te 53%, Se 31%, Ca 17%"}, {"frequency_cm-1": 96, "symmetry": "Eg", "relative_intensity": null, "raman_active": true, "kinetic_energy": "Se 76%, Ca 24%"}, {"frequency_cm-1": 118, "symmetry": "A2u (∥ c)", "relative_intensity": 0, "raman_active": false, "kinetic_energy": "Te 56%, Se 34%"}, {"frequency_cm-1": 132, "symmetry": "A1g", "relative_intensity": null, "raman_active": true, "kinetic_energy": "Se 86%"}, {"frequency_cm-1": 161, "symmetry": "Eu (⊥ c)", "relative_intensity": 0, "raman_active": false, "kinetic_energy": "Ca 84%", "motion": "stretches Ca–Se"}, {"frequency_cm-1": 165, "symmetry": "Eg", "relative_intensity": null, "raman_active": true, "kinetic_energy": "Ca 76%, Se 24%", "motion": "stretches Ca–Se"}, {"frequency_cm-1": 176, "symmetry": "Eu (⊥ c)", "relative_intensity": 100, "raman_active": false, "kinetic_energy": "Ca 69%, Se 24%", "motion": "stretches Ca–Se"}, {"frequency_cm-1": 178, "symmetry": "A2u (∥ c)", "relative_intensity": 51, "raman_active": false, "kinetic_energy": "Ca 69%, Se 23%", "motion": "stretches Ca–Se"}, {"frequency_cm-1": 249, "symmetry": "A1g", "relative_intensity": null, "raman_active": true, "kinetic_energy": "Ca 86%"}, {"frequency_cm-1": 251, "symmetry": "A2u (∥ c)", "relative_intensity": 0, "raman_active": false, "kinetic_energy": "Ca 91%", "motion": "stretches Ca–Se"}]}, "structure": {"cell": {"a": 4.276, "c": 10.509}, "sites": [["Ca", "1a", 0, 0, 0], ["Ca", "2d", "1/3", "2/3", 0.3185], ["Te", "1b", 0, 0, 0.5], ["Se", "2d", "1/3", "2/3", 0.8405]], "relaxed_in": "r²SCAN+rVV10", "starting_structure": "a calculated one from the Open Quantum Materials Database"}, "ground_state": {"method": "r²SCAN+rVV10", "program": "dft", "energy_above_hull_meV_per_atom": 18, "magnetic_order": "none"}, "notes_on_the_results": {"notes": ["The Born charges, as means over directions and each element's atoms, are 2.34 for Ca, −2.22 for Te and −2.40 for Se."]}, "run_times": {"this_property": ["r²SCAN+rVV10 finite-difference Γ-point phonons with their ground state (6 atoms, 144 k-points): 19 s on 16 vCPUs (AMD EPYC).", "r²SCAN DFPT permittivity and Born charges with their ground state (6 atoms, 144 k-points, further k-points of its own for the field's response): 19 s on 16 vCPUs (AMD EPYC).", "Together these used 10 vCPU-minutes."]}}